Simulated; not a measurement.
{"formula": "Cu2FeSbO6", "space_group": "P1", "property": "altermagnetism and spin splitting", "method": {"name": "r²SCAN+U (U = 3 eV on Cu and 2.5 eV on Fe)", "program": "dft", "known_error": "Its classing of a given order agreed with a second analysis for all 137 antiferromagnets in our tests, so it is as sure as the calculated order and structure."}, "notes": ["These values belong to the calculated collinear order, which may well not be the real one, and another order would have others.", "The values leave out spin–orbit coupling.", "The remaining notes are on the crystal's structure and ground state.", "In our tests on ten oxides and oxychlorides of divalent Cu, the gap in r²SCAN with a U missed measured ones by 0.4 eV on average, and was from 1.0 too narrow to 0.4 too wide.", "r²SCAN+U can choose the wrong magnetic order, or give one to a crystal that really has none.", "Where Cu is beyond divalent, the gap and the moments can be false: r²SCAN with a U gave both to LaCuO₃, whose films are paramagnetic metals (Wang et al., arXiv:2504.07369, 2025).", "With a U, an order of the d orbitals can distort a crystal far more than it really does."], "caution": "The crystal's structure or ground state is in some doubt; see the notes after the results.", "values": {"is_altermagnet": false, "largest_spin_moment_within_a_sphere_μB": 3.96}, "structure": {"cell": {"a": 5.099, "b": 5.175, "c": 5.405, "alpha": 64.25, "beta": 62.3, "gamma": 60.76}, "sites": [["Cu", "1a", 0, 0, 0], ["Cu", "1a", 0.492, 0.4913, 0.5184], ["Fe", "1a", 0.2102, 0.2057, 0.3814], ["Sb", "1a", 0.6994, 0.6981, 0.9014], ["O", "1a", 0.0824, 0.8079, 0.6915], ["O", "1a", 0.3255, 0.5752, 0.2107], ["O", "1a", 0.4021, 0.0654, 0.7125], ["O", "1a", 0.6008, 0.9377, 0.1664], ["O", "1a", 0.7953, 0.4406, 0.6704], ["O", "1a", 0.9174, 0.3169, 0.1789]], "relaxed_in": "r²SCAN+U (U = 3 eV on Cu and 2.5 eV on Fe)", "starting_structure": "a calculated one from the Alexandria database"}, "ground_state": {"method": "r²SCAN+U", "program": "dft", "energy_above_hull_meV_per_atom": 73, "magnetic_order": "antiferromagnetic"}, "notes_on_the_results": {"notes": ["In the calculated order, spins are parallel out to 2.85 Å, and opposed in all of the Cu2–Fe pairs at 2.97 Å and in all at 3.05 Å. An element's sites are numbered as they come in the structure. The real crystal's pattern can be another.", "It isn't an altermagnet, since a translation takes one spin's atoms to the other's, which makes the two spins' bands the same at every k-point. None of the orders that were searched is one.", "The remaining notes are on the crystal's structure and ground state.", "The crystal's relaxation began in space group R3 with 10 atoms in the primitive cell, and didn't keep that symmetry."]}}